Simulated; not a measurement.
{"formula": "Hf2Ga5", "space_group": "P4/mbm", "property": "optical response and colour of a metal", "method": {"name": "r²SCAN", "program": "dft", "known_error": "In our tests on 21 metals, its reflectance near 633 nm missed the measured one by 4 percentage points in the median, but by 19 to 28 in copper, TiN and AuAl₂, and in an earlier test by 38 in VN."}, "notes": ["The spectrum is that of independent particles, without local fields or spin–orbit coupling. The free electrons' damping isn't calculated, but taken as 0.1 eV. The transitions between bands are smeared by 0.1 eV, and their lifetimes, which would smooth peaks and dips, are left out.", "A reflectance is a flat surface's at normal incidence, and the colour is that of its mirror reflection in daylight. They and ε are means over polarisations. The film is free-standing and has that mean ε, and the sunlight is AM1.5G. The sphere is far smaller than the wavelength, and a value for a range is a mean over photon energy.", "The lowest plasmon is taken as the first energy at which ε₁ rises through zero with an ε₂ under 2, or under 5 if that zero is sharp. The strongest peak of energy loss can lie far higher. Over 8 eV ε₁ often grazes zero, so the plasmon can be many eV wide, and another zero could have counted. Its energy hasn't been tested against measurement."], "structure": {"cell": {"a": 9.328, "c": 2.946}, "sites": [["Hf", "4g", 0.1823, 0.6823, 0], ["Ga", "2c", 0, 0.5, 0.5], ["Ga", "8j", 0.0574, 0.2046, 0.5]], "relaxed_in": "r²SCAN", "starting_structure": "a guess, made by putting other elements into another crystal's structure, and relaxing or resizing it with learned potentials"}, "values": {"unscreened_plasma_energy_of_free_electrons_eV": 3.18, "least_unscreened_plasma_energy_over_polarisations_eV": 2.6, "polarisation_of_plasmon_and_onset": "along c", "lowest_plasmon_eV": 15.93, "interband_onset_eV": null, "reflectance_percent": {"450 nm": 53, "550 nm": 57, "633 nm": 58, "650 nm": 60}, "permittivity_at_633_nm": {"ε1": -1.8, "ε2": 24}, "interband_ε2": {"0.5 eV": 68, "0.75 eV": 43, "1 eV": 41, "1.25 eV": 36, "1.5 eV": 34, "2 eV": 24, "3 eV": 19, "5 eV": 8.9}, "plasmonic_quality_−ε1/ε2_at_633_nm": 0.07, "colour_CIELAB": {"L*": 80, "a*": -1, "b*": 3, "C*": 3}, "sunlight_absorbed_by_an_opaque_piece_percent": 40, "daylight_through_a_10_nm_film_percent": 19, "width_of_hyperbolic_range_eV": 0.0, "absorption_of_a_small_sphere_in_water_um2_per_um3": {"400 to 700 nm": 12, "700 to 1350 nm": 4.0}, "mean_interband_ε2_from_800_to_2500_nm": 42}, "ground_state": {"method": "r²SCAN", "program": "dft", "energy_above_hull_meV_per_atom": 113, "magnetic_order": "none"}, "notes_on_the_results": {"notes": ["The free electrons' plasma energy is 3.18 eV (2.6 across c and 4.1 along c). The plasmon is given for light polarised along c, where the crystal conducts best. That polarisation's ε₁ first rises through zero at 1.15 eV, but with an ε₂ of 22 that is too damped to count as a plasmon. The lowest zero that is sharp, or has little loss, is the plasmon at 15.93 eV.", "For light polarised along c, the ε₂ of the transitions between bands is already over 1 at 0.3 eV, the lowest energy that is looked at, so no onset is given. A clear window, in which it stays under 1 just above the plasmon, is looked for only where the plasmon lies under 5 eV.", "At 633 nm, by axis, ε is −4.9 + 25i across c and 4.5 + 23i along c. Depending on the polarisation, it reflects 61% across c and 53% along c, a contrast of 8 points.", "The absorption of a small sphere of it in water has no strong, clear peak between 0.5 and 5 eV, but rises to 58 μm² per μm³ by 5 eV. The sphere's plasmon needs ε₁ near −3.5 and a small ε₂.", "From 1.68 eV to 3.21 eV, ε₁ is negative for one polarisation and positive for another, and that is the widest of several such stretches. But to count as hyperbolic it has to be larger in size than ε₂ in both, and no such range is 0.05 eV wide. Within that stretch it comes nearest at 2.96 eV, where ε is −3.4 + 16i across c and 5.4 + 25i along c."]}, "run_times": {"this_property": ["r²SCAN single point with independent-particle optics (14 atoms, 256 k-points, 214 bands, k·p interpolation between the k-points): 6.1 min on 4 vCPUs (Intel Xeon)."]}}